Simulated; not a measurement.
{"formula": "GdSb3O9", "space_group": "P2_1/m", "property": "Mössbauer parameters", "of": {"nucleus": "155Gd"}, "method": {"name": "r²SCAN", "program": "dft", "known_error": "In our tests its isomer shifts missed 17 measured ones by 0.02 mm/s on average, of a range of 0.7."}, "notes": ["The parameters are for atoms at rest. Velocities are for the γ ray of 86.5 keV. The coupling is eQVzz, for the ground level's tabulated quadrupole moment Q of +1270 mb (Stone, IAEA, INDC(NDS)-0833, 2021).", "The isomer shift is against a source in SmPd₃, from the density at the nucleus by a straight line that is fitted to the measured shifts of 17 sites. Thirteen of those sites are in closely related silicides, and none is in an oxide. In our tests on three metals, Vzz was 0.4 to 1.6 times the measured one.", "Spin–orbit coupling is left out, which can move the gradients at and beside Gd and Sb. In our tests it moved some heavy elements' by next to nothing, and Bi's in Bi₂Se₃ by over half.", "The gradients are those of the magnetic state, whose order, uneven filling of the orbitals or slight distortion can give a site a gradient or an asymmetry that the structure's symmetry forbids.", "The remaining notes are on the crystal's structure and ground state.", "The gap in r²SCAN is typically 20 to 30% too narrow, by our tests.", "r²SCAN can choose the wrong magnetic order, or give one to a crystal that really has none."], "structure": {"cell": {"a": 5.375, "b": 7.443, "c": 8.075, "beta": 93.67}, "sites": [["Gd", "2e", 0.0333, 0.25, 0.4356], ["Sb", "2a", 0, 0, 0], ["Sb", "4f", 0.471, 0.0051, 0.699], ["O", "2e", 0.112, 0.25, 0.987], ["O", "2e", 0.3435, 0.25, 0.658], ["O", "2e", 0.4153, 0.25, 0.309], ["O", "4f", 0.1469, 0.5586, 0.7806], ["O", "4f", 0.2663, 0.5392, 0.4719], ["O", "4f", 0.3198, 0.5648, 0.114]], "relaxed_in": "r²SCAN", "starting_structure": "a guess, made by putting other elements into another crystal's structure, and relaxing or resizing it with learned potentials"}, "values": {"sites": {"Gd": {"isomer_shift_mm_per_s": 0.56, "quadrupole_coupling_mm_per_s": 4.26, "Vzz_1e21_V_per_m2": 9.68, "asymmetry": 0.71, "Vzz_axis": "at 51° to its shortest bond (to O)"}}}, "ground_state": {"method": "r²SCAN", "program": "dft", "energy_above_hull_meV_per_atom": 0, "magnetic_order": "antiferromagnetic"}, "notes_on_the_results": {"notes": ["No hyperfine field is given, since in our tests at Eu and Gd its contact part was 3 to 8 times the whole measured field."]}, "run_times": {"this_property": ["r²SCAN single point with electric field gradients (26 atoms, 126 k-points, spin-polarised): 89 s on 16 vCPUs (Intel Xeon)."]}}